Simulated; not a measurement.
{"formula": "Y3Mg3Rh2Au", "space_group": "P-62m", "property": "Bader charges", "method": {"name": "r²SCAN, with Bader's analysis of the density", "program": "our DFT code", "known_error": "In our tests on over 100 crystals, our DFT code's and VASP's mean charges of an element differed by 0.01 e in the median, and by about 0.3 e at most, in perchlorates, where our DFT code's match a calculation with all the electrons."}, "notes": ["A Bader charge is not an oxidation state: in a salt it's usually smaller, and in an alloy it also counts how the atoms share the space.", "Our own script averages the atoms' charges, and gives any maximum of the density on a bond between two like atoms of a non-metal or metalloid to those atoms.", "Electrons between the atoms, as in an electride, count as an atom's unless the density has a maximum there.", "The values leave out spin–orbit coupling."], "values": {"mean_charges_e": {"Y": 1.58, "Mg": 1.39, "Rh": -2.87, "Au": -3.19}, "mean_basin_volumes_Å3": {"Y": 16.8, "Mg": 7.5, "Rh": 37.8, "Au": 42.5}}, "structure": {"cell": {"a": 7.406, "c": 4.021}, "sites": [["Y", "3f", 0.4166, 0, 0], ["Mg", "3g", 0.7484, 0, 0.5], ["Rh", "2d", "1/3", "2/3", 0.5], ["Au", "1a", 0, 0, 0]], "relaxed_in": "r²SCAN", "starting_structure": "a calculated one from the Open Quantum Materials Database"}, "ground_state": {"method": "r²SCAN", "program": "our DFT code", "energy_above_hull_meV_per_atom": 15, "magnetic_order": "none"}, "run_times": {"this_property": ["Our DFT code, r²SCAN single point with Bader charges (9 atoms, 588 k-points): 28 s on 4 vCPUs (AMD EPYC)."]}}